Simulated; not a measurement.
{"formula": "Dy2Pd2Pb", "space_group": "P4/mbm", "property": "vacancy", "of": {"defect": "Dy vacancy", "charge": 0}, "method": {"name": "r²SCAN supercell, relaxed in a fixed cell", "program": "our DFT code", "known_error": "In 25 pure metals the vacancy's energy was 0.3 eV from the measured one on average and up to 1.1 eV off; no alloy or metallic compound was checked, and of magnetic compounds only two oxides, whose O vacancies were 0.3 and 0.9 eV too high."}, "notes": ["It is in a supercell of 60 atoms that repeats every 11.1 Å.", "The 4f electrons of Dy are held in the core, so their moments are left out, and their number can't change beside a vacancy.", "In the compound the chemical potential of Dy is at most its element's, and wherever it is lower, the vacancy costs less by as much.", "The values leave out spin–orbit coupling.", "The remaining notes are on the crystal's structure and ground state.", "Dy is calculated as trivalent, with its 4f electrons held in the core, so their moment and levels are left out. Its PAW file is pslibrary's, regenerated with an added f projector that was set by agreement with VASP.", "The ground state's values with spin–orbit coupling are our DFT code's without it, plus the changes that VASP finds in r²SCAN, since our DFT code can't add it with our PAW files that hold 4f electrons in the core."], "caution": "Some of these results are doubtful; see the notes after them.", "values": {"formation_energy_with_its_atom_put_in_its_element_eV": 3.24, "the_same_with_no_atom_moved_eV": 3.37, "element_as": "hcp Dy (space group P6_3/mmc; taken without spin, though weak 5d moments would lower that metal by about 20 meV per atom in r²SCAN with 4f frozen)", "change_of_net_moment_without_4f_moments_muB": 0.0}, "structure": {"cell": {"a": 7.819, "c": 3.623}, "sites": [["Dy", "4g", 0.1722, 0.6722, 0], ["Pd", "4h", 0.3749, 0.8749, 0.5], ["Pb", "2b", 0, 0, 0.5]], "relaxed_in": "r²SCAN", "starting_structure": "a measured one from the Crystallography Open Database"}, "ground_state": {"method": "r²SCAN", "program": "our DFT code", "energy_above_hull_meV_per_atom": 0, "magnetic_order_without_4f_moments": "none"}, "notes_on_the_results": {"notes": ["The energy with no atom moved is rough, since it adds the gain by relaxing as found on the relaxation's coarser k-points.", "Relaxing moves the nearest atoms: 6 Pd by 0.06 Å inwards on average; 4 Pb by 0.09 Å inwards.", "The final run's finer k-points raised the vacancy's energy by 0.20 eV, which is included. A learned potential (PET-OMat) gave DFT its first guess, and found no other low minimum by pushing the atoms around this vacancy."]}, "run_times": {"this_property": ["The learned potential PET-OMat, relaxations of a supercell with a vacancy (59 atoms, 1 defect position): 23 s on 16 vCPUs (AMD EPYC).", "Our DFT code, r²SCAN relaxation in a fixed cell, 2 runs (16 k-points, 4 steps): 31 s (60 atoms) and 45 s (59 atoms) on 16 vCPUs (AMD EPYC).", "Our DFT code, r²SCAN single point, 5 runs: from 13 s (10 atoms, 882 k-points) to 2.8 min (59 atoms, 147 k-points) on 16 vCPUs (AMD EPYC), summing to 6.5 min.", "Our DFT code, r²SCAN single point (10 atoms, 96 k-points): 9 s on 4 vCPUs (AMD EPYC).", "Together these used 2.2 vCPU-hours.", "Its runs, timed or not, include those on the perfect crystal, but not any shared ones behind its element's energy."]}}